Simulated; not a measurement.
{"formula": "Ba4IrAu", "space_group": "I4/mcm", "property": "orbital make-up of the electronic states", "method": {"name": "r²SCAN, with Löwdin's projections of the states", "program": "our DFT code", "known_error": "In our tests on 61 crystals, our DFT code and VASP agreed within 0.05 eV on a centre and 1 point on a share nine times in ten, but another choice of orbitals often changes a share by 10 to 60% of itself, and typically moves a centre by 0.1 eV, or by 0.3 for an early metal's d and 0.7 for a metal's p."}, "notes": ["Our DFT code projects the states on free atoms' orbitals, made orthogonal by Löwdin's method, and our own script averages over energy, so counts and shares are approximate.", "A shell's centre is the mean energy of the middle 80% of its filled states, over all its element's atoms, and its marks are the means around their 10% and 90% points. Its count includes its share of the bonds, so a formally empty shell has one too.", "Energies are from the Fermi level, and states are counted down to −12 eV, or −17 for Ba 5p. A shell may have gaps between its marks, so its centre is a mean and needn't be a level. Weight in a distant band can pull a mark far out, and the centre too.", "Densities of states are of both spins, and are converged to about 5%, except beside narrow peaks and in dips. Those at the Fermi level are averaged over about 0.1 eV, so beside a steep edge they take in its tail.", "The rest of the states lies in shells that aren't named, such as most elements' outer s, or in no orbital, as between the atoms. Most metals' empty p shells aren't projected on, so their neighbours' counts and shares take in part of that weight.", "The empty d shell of Ba is projected on for the shares, and not for the counts.", "The d shell of Ba is wide enough to take in part of the neighbours' states, so its weight at the Fermi level can be too high.", "These states are calculated without spin–orbit coupling, which would split Au 5d, Ba 5p and Ir 5d."], "values": {"filled_shells": {"Ba 5p": {"electrons_per_atom": 6.0, "centre_eV": -14.2, "lower_mark_eV": -14.6, "upper_mark_eV": -13.8}, "Ir 5d": {"electrons_per_atom": 8.9, "centre_eV": -1.77, "lower_mark_eV": -2.0, "upper_mark_eV": -1.5}, "Au 5d": {"electrons_per_atom": 9.8, "centre_eV": -4.73, "lower_mark_eV": -4.8, "upper_mark_eV": -4.7}}, "states_at_the_fermi_level_per_eV_per_atom": 0.5, "mean_states_per_eV_per_atom_in_ranges_from_the_fermi_level": {"−1.5 to 0 eV": 0.47, "−0.3 to 0 eV": 0.55, "0 to 0.3 eV": 0.58, "0 to 1.5 eV": 0.96}, "shares_at_the_fermi_level_percent": {"Ba 5d": 66, "Ir 5d": 5, "Au 5d": 1, "the rest": 28}, "states_at_the_fermi_level_per_eV_per_atom_of_its_element": {"Ba 5d": 0.49, "Ir 5d": 0.16, "Au 5d": 0.02}}, "structure": {"cell": {"a": 7.72, "c": 15.591}, "sites": [["Ba", "16l", 0.2247, 0.7247, 0.1184], ["Ir", "4d", 0, 0.5, 0], ["Au", "4a", 0, 0, 0.25]], "relaxed_in": "r²SCAN", "starting_structure": "a calculated one from the Alexandria database"}, "ground_state": {"method": "r²SCAN", "program": "our DFT code", "energy_above_hull_meV_per_atom": 27, "magnetic_order": "none"}, "notes_on_the_results": {"notes": ["Within 1.5 eV of the Fermi level the density of states, per eV and atom and averaged over about 0.1 eV, is highest (1.59) at the lower end of that range. Unaveraged, it is under 0.002, as in a gap or a very light band, from about −1.42 to −1.07 eV."]}, "run_times": {"this_property": ["Our DFT code, r²SCAN single point with density of states, 2 runs (12 atoms, 5×5×5 k-mesh, 10×10×10 k-mesh for the density of states): 44 to 80 s each on 16 vCPUs (Intel Xeon).", "Of these, the runs added for the analysis of the shells (methods run: r²SCAN) used 21 vCPU-minutes.", "Of these, the runs added for the analysis of the Fermi level (methods run: r²SCAN) used 12 vCPU-minutes.", "A calculation may also rest on runs that weren't added for it."]}}